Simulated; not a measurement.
{"formula": "Na2BaSnS4", "space_group": "I-42m", "property": "orbital make-up of the electronic states", "method": {"name": "r²SCAN+rVV10, with Löwdin's projections of the states", "program": "our DFT code", "known_error": "In our tests on 61 crystals, our DFT code and VASP agreed within 0.05 eV on a centre and 1 point on a share nine times in ten, but another choice of orbitals often changes a share by 10 to 60% of itself, and typically moves a centre by 0.1 eV, or by 0.3 for an early metal's d and 0.7 for a metal's p."}, "notes": ["Our DFT code projects the states on free atoms' orbitals, made orthogonal by Löwdin's method, and our own script averages over energy, so counts and shares are approximate.", "A shell's centre is the mean energy of the middle 80% of its filled states, over all its element's atoms, and its marks are the means around their 10% and 90% points. Its count includes its share of the bonds, so a formally empty shell has one too.", "Energies are from the valence-band top, and states are counted down to −17 eV. A shell may have gaps between its marks, so its centre is a mean and needn't be a level. Weight in a distant band can pull a mark far out, and the centre too.", "The shares of the highest filled and the lowest empty state are means over any states that are degenerate with them. Those within 0.3 eV can differ, since a flatter band nearby can outweigh that state.", "The rest of the states lies in shells that aren't named, such as most elements' outer s, or in no orbital, as between the atoms. At the lowest empty state it is so large that the named shells are a poor description. Most metals' empty p shells aren't projected on, so their neighbours' counts and shares take in part of that weight.", "The empty d shell of Ba is projected on for the shares, and not for the counts.", "The d shell of Ba is wide enough to take in part of the neighbours' states, so its weight in the filled states can be too high.", "These states are calculated without spin–orbit coupling, which would split Ba 5p and Sn 5p.", "The remaining notes are on the crystal's structure and ground state.", "The gap in r²SCAN+rVV10 is typically 20 to 30% too narrow, by our tests."], "caution": "The crystal's structure or ground state is in some doubt; see the notes after the results.", "values": {"filled_shells": {"Ba 5p": {"electrons_per_atom": 6.0, "centre_eV": -11.97, "lower_mark_eV": -12.5, "upper_mark_eV": -11.0}, "Sn 5s": {"electrons_per_atom": 1.1, "centre_eV": -7.69, "lower_mark_eV": -12.6, "upper_mark_eV": -5.7}, "Sn 5p": {"electrons_per_atom": 2.0, "centre_eV": null, "lower_mark_eV": null, "upper_mark_eV": -2.0}, "S 3p": {"electrons_per_atom": 5.0, "centre_eV": -1.3, "lower_mark_eV": -3.4, "upper_mark_eV": -0.4}}, "shares_within_0.3_eV_of_the_valence_band_top_percent": {"S 3p": 97, "Ba 5d": 1, "the rest": 2}, "shares_within_0.3_eV_of_the_conduction_band_bottom_percent": {"S 3p": 35, "Sn 5s": 26, "Ba 5d": 8, "the rest": 32}, "shares_of_the_highest_filled_state_percent": {"S 3p": 99, "the rest": 1}, "shares_of_the_lowest_empty_state_percent": {"S 3p": 25, "Sn 5s": 16, "Ba 5d": 1, "the rest": 58}}, "structure": {"cell": {"a": 7.229, "c": 7.995}, "sites": [["Na", "4d", 0, 0.5, 0.25], ["Ba", "2a", 0, 0, 0], ["Sn", "2b", 0, 0, 0.5], ["S", "8i", 0.1947, 0.1947, 0.3325]], "relaxed_in": "r²SCAN+rVV10", "starting_structure": "a calculated one, made by putting other elements into a structure from the Materials Project or the Crystallography Open Database and relaxing it with the learned potential PET-OMat"}, "ground_state": {"method": "r²SCAN+rVV10", "program": "our DFT code", "energy_above_hull_meV_per_atom": 13, "magnetic_order": "none"}, "notes_on_the_results": {"notes": ["Part of Sn 5p lies far down, among the s bands, which pull its lower mark down to −11.5 eV, and can pull its centre too, which comes out at −5.07 eV, so neither is given as a value.", "The highest energy at which Ba 5p holds most of the states is −11.52 eV, and the next band begins 0.10 eV above that.", "The remaining notes are on the crystal's structure and ground state.", "The crystal lies 13 meV per atom above another structure of this formula, one from our own calculations in space group I-42d."]}, "run_times": {"this_property": ["Our DFT code, r²SCAN+rVV10 single point with density of states, 2 runs (8 atoms, 5×5×5 k-mesh, 11×11×11 k-mesh for the density of states): 20 to 22 s each on 16 vCPUs (Intel Xeon).", "Of these, the runs added for the analysis of the shells (methods run: r²SCAN+rVV10) used 5.9 vCPU-minutes.", "Of these, the runs added for the analysis of the band edges (methods run: r²SCAN+rVV10) used 5.3 vCPU-minutes.", "A calculation may also rest on runs that weren't added for it."]}}